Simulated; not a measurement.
{"material": "amorphous Si₀.₉Ga₀.₁O₁.₆₇N₀.₁₉ on monolayer MoTe₂", "family": "amorphous insulators on monolayer channels", "design": {"channel": "MoTe2", "host": "Si", "guest": "Ga", "share": 0.1, "nitrogen": 0.1}, "what": "one cell of amorphous Si₀.₉Ga₀.₁O₁.₆₇N₀.₁₉", "formula": "Ga4N8O68Si37", "method": "Quenched from the melt with the learned potential PET-MAD, which also gave the vibrations, and relaxed with its cell in r²SCAN (our DFT code). The gap with vibrations is from one snapshot, so its difference from the gap at rest is noisy. A gap is at Γ. It passes over one filled level for every 20 anions, and up to as many empty ones that are spread over fewer than ten atoms. The optical permittivity is from r²SCAN in VASP.", "check_against_measurements": {"summary": "This method failed its check, against 20 barriers for holes by photoemission on MoS₂ and WS₂ of one or more layers. A change of insulator was 1.31 eV off (root mean square), where 0.5 was allowed and predicting no change gives 1.28. The values were 1.0 eV off, and the worst, one each of TiO₂ and ZnO, 2.5 eV. Three changes of channel on silica were 0.95 eV off, against 0.57. Six conduction edges by internal photoemission were from 0.4 eV too low to 1.4 eV too high. These figures are from before hydrogen was tethered to the anions in the melt. The channel's gap, which the barrier for electrons subtracts, is unchecked, as are the density, the permittivity and the bonds.", "properties": {}}, "caveats": ["By our own rule, a cell is partly crystallised if its cations' strongest Bragg peak is over half a perfect crystal's. Glassy ones have 0.15 to 0.4 of it, and some lie between.", "The hybrid's gaps of these glasses can miss those of real films by about 2 eV either way. Silica's is 9.9 eV against a measured 8.9 (Afanas'ev and Stesmans, 2000)."], "quench_ps": 13.8, "partly_crystallised": false, "density_g_cm3": 2.492, "optical_permittivity_zz": 2.36, "gap_ev": {"r2scan": 3.767, "hse06": 4.769, "dielectric_dependent_pbe0": 7.187, "dielectric_dependent_pbe0_with_vibrations": 6.963}, "cations": {"Ga": {"anions_around": 4.0, "median_bond_angstrom": 1.856}, "Si": {"anions_around": 4.027, "median_bond_angstrom": 1.625}}, "largest_force_left_ev_angstrom": 0.034, "structure_from_learned_potential": {"lattice_angstrom": [[11.919, 0.0, 0.0], [0.0, 11.919, 0.0], [0.0, 0.0, 11.919]], "sites_fractional": [["O", 0.1429, 0.0969, 0.5034], ["O", 0.6791, 0.9063, 0.8861], ["O", 0.5377, 0.5441, 0.7035], ["O", 0.2259, 0.6325, 0.8398], ["Si", 0.0297, 0.8904, 0.9382], ["Si", 0.7544, 0.706, 0.6746], ["Si", 0.6127, 0.5507, 0.8145], ["Si", 0.6947, 0.3675, 0.2967], ["O", 0.4513, 0.5055, 0.5056], ["O", 0.928, 0.9158, 0.1975], ["O", 0.8375, 0.0678, 0.8944], ["Si", 0.3222, 0.1478, 0.8588], ["O", 0.3517, 0.9666, 0.597], ["O", 0.9143, 0.5189, 0.0678], ["Si", 0.6797, 0.3163, 0.9295], ["Si", 0.4355, 0.9433, 0.2732], ["Si", 0.5564, 0.5749, 0.0452], ["O", 0.7188, 0.6282, 0.7814], ["O", 0.3285, 0.6081, 0.6501], ["Si", 0.6489, 0.1721, 0.7099], ["O", 0.6986, 0.6735, 0.5519], ["Si", 0.8691, 0.2638, 0.1286], ["O", 0.0499, 0.0101, 0.8784], ["Si", 0.4061, 0.6843, 0.2113], ["O", 0.9558, 0.1104, 0.7111], ["O", 0.2689, 0.7981, 0.4668], ["Si", 0.4245, 0.5157, 0.6363], ["O", 0.4997, 0.4581, 0.0961], ["O", 0.452, 0.6115, 0.3151], ["O", 0.7029, 0.2726, 0.4191], ["O", 0.3771, 0.9752, 0.3978], ["O", 0.6921, 0.564, 0.0514], ["O", 0.3941, 0.0307, 0.1799], ["Si", 0.8851, 0.1907, 0.6315], ["O", 0.1177, 0.6885, 0.6534], ["O", 0.5684, 0.9515, 0.2857], ["N", 0.1084, 0.4198, 0.9665], ["O", 0.3789, 0.1252, 0.9817], ["O", 0.987, 0.3258, 0.1351], ["Si", 0.7883, 0.9521, 0.9506], ["Si", 0.3894, 0.2673, 0.3161], ["Si", 0.5937, 0.2051, 0.4789], ["O", 0.4906, 0.2217, 0.3918], ["Si", 0.148, 0.6389, 0.16], ["N", 0.1401, 0.9596, 0.2783], ["O", 0.0849, 0.7931, 0.8661], ["O", 0.6028, 0.4482, 0.3629], ["O", 0.6243, 0.073, 0.4662], ["Si", 0.5243, 0.326, 0.1128], ["O", 0.7493, 0.9719, 0.0803], ["Si", 0.6145, 0.9159, 0.766], ["Si", 0.8349, 0.0118, 0.1785], ["Si", 0.9611, 0.1068, 0.8487], ["O", 0.5316, 0.5976, 0.9142], ["N", 0.0998, 0.7487, 0.2401], ["O", 0.339, 0.2099, 0.5738], ["O", 0.5005, 0.6767, 0.114], ["O", 0.6597, 0.4324, 0.8627], ["Si", 0.0635, 0.1983, 0.4648], ["Ga", 0.1868, 0.8269, 0.3466], ["N", 0.5603, 0.2402, 0.6154], ["Si", 0.0599, 0.8801, 0.1889], ["O", 0.7565, 0.1601, 0.6272], ["Si", 0.0346, 0.4438, 0.0801], ["O", 0.608, 0.0476, 0.7331], ["O", 0.9255, 0.166, 0.498], ["O", 0.9973, 0.2282, 0.8933], ["O", 0.4113, 0.2498, 0.1681], ["Si", 0.6334, 0.7965, 0.5378], ["O", 0.888, 0.129, 0.1268], ["N", 0.4981, 0.8021, 0.5148], ["O", 0.2149, 0.2255, 0.874], ["Si", 0.1061, 0.6602, 0.8977], ["Si", 0.2399, 0.6859, 0.715], ["O", 0.2857, 0.1848, 0.3444], ["O", 0.387, 0.4009, 0.3234], ["Ga", 0.8259, 0.1725, 0.3707], ["O", 0.2112, 0.1538, 0.1281], ["O", 0.0462, 0.1994, 0.3309], ["N", 0.7785, 0.3373, 0.0366], ["O", 0.2855, 0.6395, 0.1715], ["O", 0.1057, 0.3569, 0.7453], ["Si", 0.7893, 0.4785, 0.0943], ["Si", 0.3403, 0.132, 0.1084], ["Si", 0.6685, 0.9793, 0.3751], ["Ga", 0.1538, 0.1128, 0.2632], ["Si", 0.4769, 0.4941, 0.3761], ["Si", 0.3566, 0.9245, 0.7329], ["O", 0.2836, 0.8131, 0.7267], ["O", 0.7037, 0.8684, 0.4421], ["O", 0.1095, 0.6609, 0.0312], ["Si", 0.4232, 0.2645, 0.6612], ["Si", 0.0016, 0.6264, 0.6909], ["O", 0.6911, 0.2291, 0.8257], ["O", 0.4201, 0.2069, 0.7846], ["Si", 0.1074, 0.3152, 0.8781], ["O", 0.5637, 0.2754, 0.995], ["N", 0.7759, 0.0416, 0.3052], ["O", 0.4799, 0.89, 0.7771], ["O", 0.386, 0.3931, 0.6791], ["O", 0.8904, 0.7011, 0.6662], ["Ga", 0.2951, 0.0935, 0.4927], ["O", 0.2997, 0.025, 0.8031], ["O", 0.9055, 0.3208, 0.6553], ["O", 0.8946, 0.8669, 0.9493], ["O", 0.3909, 0.8174, 0.2463], ["Si", 0.3825, 0.8668, 0.4984], ["O", 0.7597, 0.4687, 0.2281], ["O", 0.101, 0.513, 0.182], ["Si", 0.0285, 0.3809, 0.6391], ["O", 0.0914, 0.8978, 0.0584], ["O", 0.0811, 0.3175, 0.5275], ["O", 0.8166, 0.2808, 0.2602], ["O", 0.0075, 0.5988, 0.825], ["O", 0.6099, 0.2991, 0.2118], ["O", 0.0006, 0.5107, 0.6179], ["N", 0.6834, 0.8342, 0.6731]]}, "structure_after_r2scan": {"lattice_angstrom": [[11.873, 0.15, -0.093], [0.15, 11.797, -0.037], [-0.093, -0.037, 11.983]], "sites_fractional": [["O", 0.1457, 0.0942, 0.5009], ["O", 0.6808, 0.9045, 0.8832], ["O", 0.5417, 0.5443, 0.7032], ["O", 0.2307, 0.6261, 0.84], ["Si", 0.0324, 0.8857, 0.938], ["Si", 0.7551, 0.7069, 0.6772], ["Si", 0.6143, 0.5546, 0.8158], ["Si", 0.6956, 0.3671, 0.2971], ["O", 0.4528, 0.5084, 0.5055], ["O", 0.9281, 0.9106, 0.1937], ["O", 0.8386, 0.0663, 0.8913], ["Si", 0.3242, 0.1511, 0.8575], ["O", 0.354, 0.9656, 0.598], ["O", 0.9128, 0.5202, 0.0731], ["Si", 0.6797, 0.3168, 0.9309], ["Si", 0.4334, 0.9448, 0.2735], ["Si", 0.5541, 0.5796, 0.0435], ["O", 0.7197, 0.6317, 0.7844], ["O", 0.3329, 0.6161, 0.6497], ["Si", 0.6479, 0.1707, 0.7105], ["O", 0.7034, 0.6703, 0.5542], ["Si", 0.8701, 0.2626, 0.1312], ["O", 0.0521, 0.005, 0.8771], ["Si", 0.4064, 0.6858, 0.2116], ["O", 0.9604, 0.1097, 0.7114], ["O", 0.2702, 0.8014, 0.4673], ["Si", 0.4274, 0.5192, 0.6353], ["O", 0.4974, 0.4629, 0.0931], ["O", 0.4588, 0.6168, 0.3158], ["O", 0.7037, 0.2684, 0.419], ["O", 0.3772, 0.9786, 0.398], ["O", 0.6901, 0.5676, 0.054], ["O", 0.3924, 0.0343, 0.1805], ["Si", 0.8828, 0.1858, 0.631], ["O", 0.1173, 0.6837, 0.6561], ["O", 0.5672, 0.9468, 0.2853], ["N", 0.106, 0.4185, 0.9701], ["O", 0.3797, 0.13, 0.982], ["O", 0.9878, 0.324, 0.1383], ["Si", 0.7898, 0.9513, 0.9478], ["Si", 0.3884, 0.2723, 0.3139], ["Si", 0.5942, 0.2039, 0.4778], ["O", 0.4897, 0.2225, 0.3904], ["Si", 0.1512, 0.6355, 0.1622], ["N", 0.1404, 0.9632, 0.275], ["O", 0.0868, 0.785, 0.8675], ["O", 0.6062, 0.449, 0.3667], ["O", 0.6251, 0.0698, 0.4645], ["Si", 0.5229, 0.3292, 0.1115], ["O", 0.749, 0.9739, 0.0755], ["Si", 0.613, 0.9156, 0.7646], ["Si", 0.8338, 0.0092, 0.1764], ["Si", 0.9623, 0.1043, 0.8479], ["O", 0.531, 0.6042, 0.9126], ["N", 0.1045, 0.7489, 0.2396], ["O", 0.3377, 0.2139, 0.5713], ["O", 0.4978, 0.6829, 0.1131], ["O", 0.6615, 0.4354, 0.8661], ["Si", 0.06, 0.1946, 0.4657], ["Ga", 0.1893, 0.8302, 0.3457], ["N", 0.5601, 0.2402, 0.6138], ["Si", 0.0622, 0.8802, 0.1869], ["O", 0.7562, 0.1493, 0.631], ["Si", 0.0342, 0.4425, 0.0837], ["O", 0.6005, 0.0489, 0.7354], ["O", 0.924, 0.1592, 0.4992], ["O", 0.9956, 0.2263, 0.8958], ["O", 0.4099, 0.2544, 0.1665], ["Si", 0.637, 0.795, 0.5346], ["O", 0.8904, 0.1262, 0.1295], ["N", 0.502, 0.801, 0.5079], ["O", 0.2133, 0.2269, 0.8711], ["Si", 0.1103, 0.6503, 0.8999], ["Si", 0.24, 0.6864, 0.7186], ["O", 0.2837, 0.1926, 0.3416], ["O", 0.3886, 0.4073, 0.3219], ["Ga", 0.8272, 0.1671, 0.369], ["O", 0.2086, 0.1597, 0.126], ["O", 0.0397, 0.1982, 0.3327], ["N", 0.7783, 0.3374, 0.0394], ["O", 0.2891, 0.6327, 0.174], ["O", 0.0938, 0.3568, 0.748], ["Si", 0.7881, 0.4799, 0.0978], ["Si", 0.3385, 0.1369, 0.107], ["Si", 0.6694, 0.9752, 0.3731], ["Ga", 0.1523, 0.1177, 0.2597], ["Si", 0.4797, 0.4977, 0.3773], ["Si", 0.356, 0.9235, 0.7323], ["O", 0.2779, 0.8159, 0.7313], ["O", 0.7083, 0.8633, 0.4397], ["O", 0.1142, 0.6559, 0.0327], ["Si", 0.4226, 0.2668, 0.6595], ["Si", 0.0013, 0.6249, 0.6935], ["O", 0.6897, 0.2301, 0.8255], ["O", 0.4189, 0.2108, 0.7831], ["Si", 0.1027, 0.3148, 0.8794], ["O", 0.5642, 0.2771, 0.9949], ["N", 0.7737, 0.038, 0.3018], ["O", 0.4804, 0.8837, 0.7753], ["O", 0.3862, 0.3978, 0.6771], ["O", 0.8915, 0.7062, 0.6735], ["Ga", 0.2972, 0.0979, 0.4879], ["O", 0.3029, 0.0272, 0.803], ["O", 0.8957, 0.3189, 0.6516], ["O", 0.8974, 0.864, 0.9489], ["O", 0.3843, 0.8199, 0.2467], ["Si", 0.3845, 0.8677, 0.4979], ["O", 0.759, 0.469, 0.23], ["O", 0.1034, 0.5102, 0.1848], ["Si", 0.0184, 0.3789, 0.6395], ["O", 0.0944, 0.8967, 0.0578], ["O", 0.0741, 0.3142, 0.5305], ["O", 0.8165, 0.2788, 0.2616], ["O", 0.0112, 0.5915, 0.8252], ["O", 0.6082, 0.3014, 0.2118], ["O", 0.9916, 0.5107, 0.6174], ["N", 0.6836, 0.8365, 0.6701]]}, "run_times": ["r²SCAN and HSE06 on the channel in our DFT code, 2 runs (3 to 12 atoms): 17 to 235 s each on 16 vCPUs (AMD EPYC, Intel Xeon).", "melt, quench and vibrations of the glass with PET-MAD, 6 runs (117 atoms): 2,548 to 3,934 s each on 4 vCPUs (AMD EPYC).", "r²SCAN relaxation of the glass in our DFT code, 6 runs (117 atoms): 154 to 211 s each on 16 vCPUs (AMD EPYC).", "levels of the glass in our DFT code, once with HSE06 and twice with dielectric-dependent PBE0, 6 runs (117 atoms): 202 to 371 s each on 16 vCPUs (AMD EPYC).", "melt and quench of the film with PET-MAD, 16 runs (174 atoms): 1,606 to 3,369 s each on 4 vCPUs (AMD EPYC, Intel Xeon).", "relaxation of the sheet on the film with PET-MAD and D3, 16 runs (210 atoms): 471 to 1,171 s each on 4 vCPUs (AMD EPYC, Intel Xeon).", "r²SCAN+rVV10 relaxation of the stack in our DFT code, 16 runs (210 atoms): 83 to 332 s each on 16 vCPUs (AMD EPYC)."]}